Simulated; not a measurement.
{"material": "amorphous SiO₂/largely crystalline HfO₂ with an oxide layer of 50% Be and 50% P, at 3.6×10¹⁴ cations/cm²", "family": "thinner and thicker dipole layers between amorphous silica and largely crystalline hafnia", "design": {"dopant": "P", "codopant": "Be", "share": 50, "cations": 4}, "added_cations_1e14_per_cm2": {"Be": 1.81, "P": 1.81}, "method": "Learned potentials made this structure. NEP89 quenched the two films, and PET-MAD relaxed them, and then, with every mass set to 25 u, melted the middle of the stack at 5000 K, held it at 3200 K for 4.5 ps, cooled it to 1400 K in 9 ps and then to 100 K, and relaxed it. r²SCAN at 500 eV (PAW, Γ point, dipole correction) then relaxed it for up to 12 steps, towards 0.12 eV/Å. Atoms tagged 0 stayed where the potentials put them, and those tagged 2 moved as one body. The undoped stacks' and crystalline oxides' values were calculated beforehand in the DFT code, with the same PAW files. A threshold shift is the vacuum step of a blank, which is the same stack with a layer of HfO₂, less this stack's. In trials with P alone, at eight cations a cell, no chain of bonds joined the silica to the hafnia in 3 of 16 cells. The shift of such a cell is that of two separate faces with the oxide between them, and not of a bonded gate stack. The blank's layer has as many cations as this one. What HSE06 adds to the blank is taken from a blank with eight. No cell was tested for whether bonds still join the silica to the hafnia.", "check_against_measurements": "At this dose the method failed its check. With La, Al and Y, mean shifts from the blank were 0.165 V off, where predicting no shift gives 0.166, though the three came out in the measured order. From the stack with no layer, which wasn't the check's zero, they were 0.05 V off. The measured values were interpolated or scaled from other doses, and the other elements and quantities are unchecked at this one. No measured shift was compared for Be. No measured shift was compared for P.", "limits": "There is no silicon channel, gate metal or fixed charge, and the layer was put at the interface by hand. The potentials have no explicit long-range electrostatics. PET-MAD's energies favour large dipoles more than r²SCAN's do, so it probably exaggerates differences between layers. The slab's free faces can set its gap. The melt's height is fixed by an assumed volume for each oxide, which the added thickness mostly repeats.", "note": "This is one small glass. Its step scatters from glass to glass by 0.6 to 1.2 V, depending on the layer, so only the mean of many is a prediction. A state's shares are as the DFT code divides it among the atoms, and another division would give other shares.", "zero_of_the_shifts": "The blank only adds HfO₂ to HfO₂, which should shift nothing, yet its vacuum step lies 0.21 ± 0.05 V from that of the stack with no layer, for an unknown cause. So the zero of these shifts is unsure by about that much, and those from the blank were mostly more negative than the measured ones. This layer's mean shift is negative from the blank and positive from the stack with no layer, so the calculation doesn't show which way it moves a threshold.", "threshold_shift_of_all_cells_V": {"mean": -0.17, "standard_error": 0.089, "cells": 127, "mean_from_the_stack_with_no_layer": 0.041}, "r2SCAN": {"vacuum_step_hafnia_less_silica_eV": -2.225, "slab_gap_eV": 3.491, "highest_filled_state_shares": {"O": 0.93, "Si": 0.03, "Hf": 0.01, "P": 0.0, "Be": 0.03}, "lowest_empty_state_shares": {"O": 0.43, "Si": 0.0, "Hf": 0.56, "P": 0.0, "Be": 0.0}, "threshold_shift_V": 0.234, "largest_force_left_eV_per_angstrom": 0.091, "dopants": {"Be": {"effective_coordination_number": 2.67, "oxygen_bond_angstrom": 1.533, "share_of_its_oxygens_on_Si": 0.5, "share_of_its_oxygens_on_Hf": 0.5}, "P": {"effective_coordination_number": 3.97, "oxygen_bond_angstrom": 1.54, "share_of_its_oxygens_on_Si": 0.25, "share_of_its_oxygens_on_Hf": 0.75}}, "Si_O_Si_bridges": 43, "oxygens_on_one_Si": 10, "O_O_bonds": 0}, "structure_from_the_learned_potentials": {"cell_angstrom": [10.5, 10.5, 28.0], "elements": "O O O Si O O O Si Si Si O O O O Si O O O O O O O O O O Si Si O O O Si Si O Si O O Si O O O Si Si Si O Si O O Si O O O O O O O O Si O Si O O Si Si O Si O Si Si O Si O O O Hf O O Hf O O Hf O O O Hf O O Hf Hf Hf O O Hf Hf O O O Hf Hf O O O O O O O Hf O Hf Hf Hf O O O O O O O Hf O O Hf O O Hf O Hf O O O Hf Hf O Hf O O O O O O O O Hf Hf O O O P Be O Be O O O P O", "tags": "10011101101011011000001010011010111000100000101001110010001011000011011122122111111212222111221121222212211112121222111122112111111121211222212111111111111", "positions_angstrom": [[8.628, 10.378, 12.125], [8.244, 7.063, 5.24], [1.873, 1.411, 7.059], [3.561, 3.514, 12.4], [3.167, 4.637, 13.502], [2.38, 6.293, 10.238], [1.326, 9.439, 7.328], [6.489, 4.998, 10.656], [9.915, 2.775, 9.665], [7.905, 9.722, 8.536], [7.507, 2.037, 12.927], [9.821, 8.393, 6.518], [8.766, 7.892, 11.415], [2.397, 2.362, 12.555], [4.308, 3.884, 6.448], [0.985, 0.481, 11.293], [5.844, 3.639, 9.998], [9.495, 9.501, 8.865], [7.973, 9.884, 5.325], [5.726, 4.216, 5.725], [7.394, 2.097, 5.592], [3.8, 10.243, 7.554], [10.163, 2.034, 12.77], [7.485, 3.846, 7.642], [7.347, 5.735, 9.489], [7.238, 3.66, 6.029], [0.405, 1.994, 6.809], [0.783, 2.903, 10.515], [7.304, 4.422, 11.934], [1.698, 5.361, 7.795], [3.258, 9.816, 13.978], [2.68, 9.256, 8.176], [3.488, 3.802, 10.776], [1.97, 9.748, 11.221], [8.823, 1.93, 10.523], [7.784, 0.582, 7.655], [1.443, 4.853, 6.265], [3.001, 4.612, 5.754], [5.088, 3.054, 12.773], [8.394, 4.509, 5.25], [8.338, 4.94, 8.5], [3.43, 1.327, 7.449], [1.965, 6.646, 8.734], [0.536, 7.417, 8.791], [7.803, 9.163, 11.428], [4.382, 4.26, 8.052], [9.419, 4.278, 9.47], [0.031, 8.687, 7.921], [7.431, 8.528, 7.497], [2.599, 9.636, 9.753], [3.102, 9.957, 12.374], [6.44, 8.875, 12.254], [0.649, 3.451, 6.172], [0.347, 5.81, 5.461], [7.207, 9.661, 9.965], [4.195, 2.248, 6.361], [9.213, 5.822, 5.776], [9.158, 5.789, 7.403], [6.67, 3.411, 13.048], [9.852, 1.128, 5.928], [3.198, 7.229, 12.517], [1.009, 2.005, 11.841], [8.248, 0.815, 6.101], [3.086, 7.684, 8.116], [8.273, 8.459, 6.082], [10.147, 2.132, 8.204], [1.882, 6.848, 11.689], [4.34, 3.38, 9.442], [3.798, 1.894, 8.921], [8.766, 1.474, 12.098], [0.477, 6.204, 12.1], [5.496, 6.108, 11.272], [9.142, 0.952, 20.484], [5.219, 9.789, 21.185], [0.818, 5.128, 16.464], [3.945, 2.646, 22.382], [5.418, 6.11, 20.872], [8.332, 9.222, 18.07], [2.864, 9.398, 18.736], [4.751, 4.274, 18.106], [9.469, 7.898, 20.015], [1.866, 6.301, 19.133], [1.117, 8.381, 11.477], [2.838, 7.672, 22.129], [6.906, 4.086, 14.49], [1.05, 4.322, 20.689], [5.312, 2.576, 20.842], [7.772, 0.91, 22.02], [0.381, 6.318, 20.672], [8.64, 6.004, 16.378], [2.834, 4.138, 17.571], [5.172, 7.44, 12.663], [2.598, 4.325, 21.992], [3.399, 9.627, 22.577], [8.835, 3.564, 20.121], [7.245, 6.746, 19.8], [10.48, 2.52, 20.949], [2.159, 0.673, 18.842], [6.018, 8.058, 21.674], [6.867, 5.897, 22.37], [3.804, 4.229, 20.347], [6.333, 4.295, 20.465], [0.319, 8.377, 16.278], [8.732, 9.43, 21.983], [1.144, 8.267, 21.219], [0.963, 4.387, 18.338], [0.344, 10.266, 18.549], [6.622, 0.095, 18.276], [8.038, 3.125, 18.298], [7.993, 7.531, 21.544], [6.683, 7.477, 16.83], [9.141, 2.579, 22.502], [6.791, 4.481, 17.525], [1.467, 2.655, 22.554], [1.569, 6.081, 22.433], [1.122, 0.663, 21.014], [8.311, 9.654, 15.349], [3.308, 7.494, 18.518], [8.289, 1.255, 17.588], [4.841, 6.136, 18.769], [10.23, 9.76, 20.421], [3.872, 7.699, 20.471], [0.677, 0.812, 15.817], [2.618, 4.878, 15.439], [6.156, 10.466, 22.76], [6.659, 5.582, 15.747], [9.612, 3.672, 17.308], [0.973, 2.431, 19.057], [6.185, 6.967, 14.312], [9.612, 10.19, 16.719], [6.49, 8.87, 15.401], [1.976, 9.023, 14.603], [7.904, 4.223, 21.868], [1.986, 2.916, 15.299], [6.435, 0.848, 20.456], [5.675, 9.261, 19.281], [5.765, 10.244, 16.599], [6.666, 2.662, 22.35], [9.297, 5.955, 21.88], [3.822, 0.85, 20.506], [4.023, 5.938, 22.391], [8.372, 7.124, 18.205], [2.698, 1.046, 22.153], [5.667, 2.418, 18.664], [9.898, 5.759, 18.862], [2.774, 1.317, 17.075], [2.062, 1.468, 15.711], [10.134, 7.421, 11.691], [2.75, 7.593, 16.561], [9.784, 4.999, 16.471], [4.626, 5.059, 16.125], [1.578, 6.61, 14.713], [3.03, 0.77, 14.7], [1.584, 7.861, 15.566], [4.656, 9.094, 14.271]]}, "structure_after_r2SCAN": {"cell_angstrom": [10.5, 10.5, 28.0], "elements": "O O O Si O O O Si Si Si O O O O Si O O O O O O O O O O Si Si O O O Si Si O Si O O Si O O O Si Si Si O Si O O Si O O O O O O O O Si O Si O O Si Si O Si O Si Si O Si O O O Hf O O Hf O O Hf O O O Hf O O Hf Hf Hf O O Hf Hf O O O Hf Hf O O O O O O O Hf O Hf Hf Hf O O O O O O O Hf O O Hf O O Hf O Hf O O O Hf Hf O Hf O O O O O O O O Hf Hf O O O P Be O Be O O O P O", "tags": "10011101101011011000001010011010111000100000101001110010001011000011011122122111111212222111221121222212211112121222111122112111111121211222212111111111111", "positions_angstrom": [[8.565, 10.26, 12.107], [8.244, 7.063, 5.24], [1.873, 1.411, 7.059], [3.474, 3.364, 12.361], [2.978, 4.405, 13.5], [2.396, 6.252, 10.214], [1.326, 9.439, 7.328], [6.452, 4.937, 10.636], [9.885, 2.743, 9.664], [7.905, 9.722, 8.536], [7.424, 1.911, 12.821], [9.821, 8.393, 6.518], [8.676, 7.779, 11.367], [2.384, 2.141, 12.472], [4.308, 3.884, 6.448], [0.868, 0.341, 11.278], [5.828, 3.57, 9.987], [9.495, 9.501, 8.865], [7.973, 9.884, 5.325], [5.726, 4.216, 5.725], [7.394, 2.097, 5.592], [3.8, 10.243, 7.554], [10.102, 1.908, 12.756], [7.485, 3.846, 7.642], [7.328, 5.702, 9.502], [7.238, 3.66, 6.029], [0.405, 1.994, 6.809], [0.746, 2.814, 10.534], [7.228, 4.366, 11.944], [1.698, 5.361, 7.795], [3.056, 9.521, 13.981], [2.68, 9.256, 8.176], [3.442, 3.762, 10.765], [1.859, 9.615, 11.196], [8.797, 1.856, 10.489], [7.784, 0.582, 7.655], [1.443, 4.853, 6.265], [3.001, 4.612, 5.754], [5.01, 2.949, 12.723], [8.394, 4.509, 5.25], [8.338, 4.94, 8.5], [3.43, 1.327, 7.449], [1.965, 6.646, 8.734], [0.536, 7.417, 8.791], [7.719, 9.054, 11.414], [4.382, 4.26, 8.052], [9.4, 4.254, 9.482], [0.031, 8.687, 7.921], [7.431, 8.528, 7.497], [2.56, 9.597, 9.76], [2.961, 9.73, 12.384], [6.358, 8.724, 12.246], [0.649, 3.451, 6.172], [0.347, 5.81, 5.461], [7.171, 9.607, 9.952], [4.195, 2.248, 6.361], [9.213, 5.822, 5.776], [9.158, 5.789, 7.403], [6.591, 3.277, 12.979], [9.852, 1.128, 5.928], [3.058, 7.008, 12.572], [0.946, 1.864, 11.82], [8.248, 0.815, 6.101], [3.086, 7.684, 8.116], [8.273, 8.459, 6.082], [10.147, 2.132, 8.204], [1.781, 6.699, 11.652], [4.318, 3.368, 9.435], [3.798, 1.894, 8.921], [8.716, 1.356, 12.046], [0.364, 6.02, 11.93], [5.399, 6.013, 11.21], [8.816, 0.522, 20.419], [4.892, 9.358, 21.12], [0.513, 4.789, 16.41], [3.618, 2.216, 22.318], [5.092, 5.679, 20.807], [8.085, 8.85, 18.053], [2.578, 8.966, 18.562], [4.474, 3.852, 18.008], [9.149, 7.466, 19.966], [1.544, 5.899, 19.081], [1.026, 8.236, 11.443], [2.512, 7.242, 22.064], [6.808, 3.846, 14.466], [0.724, 3.892, 20.624], [4.986, 2.146, 20.777], [7.446, 0.479, 21.955], [0.054, 5.888, 20.607], [8.357, 5.659, 16.362], [2.546, 3.809, 17.512], [5.036, 7.303, 12.61], [2.272, 3.895, 21.927], [3.073, 9.196, 22.512], [8.512, 3.132, 20.054], [6.928, 6.316, 19.743], [10.153, 2.09, 20.884], [1.867, 0.241, 18.788], [5.691, 7.627, 21.609], [6.54, 5.466, 22.305], [3.478, 3.799, 20.282], [6.006, 3.864, 20.4], [0.108, 8.046, 16.243], [8.406, 9.0, 21.918], [0.817, 7.837, 21.154], [0.667, 3.982, 18.254], [0.066, 9.845, 18.513], [6.366, -0.287, 18.265], [7.763, 2.752, 18.202], [7.667, 7.101, 21.479], [6.397, 7.142, 16.808], [8.814, 2.149, 22.437], [6.509, 4.103, 17.461], [1.141, 2.225, 22.489], [1.242, 5.65, 22.368], [0.796, 0.233, 20.949], [8.086, 9.292, 15.315], [3.003, 7.047, 18.438], [8.036, 0.874, 17.534], [4.529, 5.702, 18.709], [9.903, 9.329, 20.356], [3.545, 7.269, 20.406], [0.42, 0.494, 15.799], [2.335, 4.613, 15.399], [5.829, 10.036, 22.695], [6.372, 5.28, 15.708], [9.327, 3.287, 17.212], [0.667, 2.012, 18.994], [5.953, 6.687, 14.26], [9.357, 9.853, 16.685], [6.262, 8.553, 15.386], [1.827, 8.664, 14.619], [7.578, 3.792, 21.802], [1.732, 2.608, 15.269], [6.109, 0.418, 20.391], [5.393, 8.844, 19.222], [5.532, 9.921, 16.576], [6.339, 2.231, 22.285], [8.97, 5.525, 21.815], [3.495, 0.42, 20.441], [3.697, 5.507, 22.326], [8.072, 6.74, 18.169], [2.371, 0.615, 22.088], [5.386, 1.992, 18.594], [9.577, 5.326, 18.814], [2.502, 0.998, 17.066], [1.798, 1.165, 15.696], [10.034, 7.263, 11.59], [2.471, 6.985, 16.436], [9.485, 4.637, 16.4], [4.376, 4.673, 16.063], [1.167, 6.277, 14.57], [2.767, 0.465, 14.694], [1.306, 7.473, 15.481], [4.483, 8.855, 14.255]]}, "run_times": ["melt and quench of 2 cells with the learned potential PET-MAD, 64 runs (155 atoms): 3,953 to 5,178 s each on 4 vCPUs (AMD EPYC).", "r²SCAN relaxation, 128 runs (155 atoms): 99 to 904 s each on 16 vCPUs (AMD EPYC, Intel Xeon).", "HSE06 single point, 3 runs (155 atoms): 358 to 512 s each on 16 vCPUs (AMD EPYC)."]}